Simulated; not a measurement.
{"formula": "Fe2(SeO3)3", "space_group": "P6_3/m", "property": "relaxed structure and ground state", "method": {"name": "PBE+U (U = 3.5 eV on Fe)", "program": "dft", "in_general": "The crystal is relaxed with density functional theory in a plane-wave PAW code, using PBE+U, with spin. That is PBE, a GGA functional, with Dudarev's U of 2.4 eV on V, 2.8 eV on Cr, 3.9 eV on Mn, 3.5 eV on Fe, 3.32 eV on Co, 6.2 eV on Ni, 4.38 eV on Mo and 6.2 eV on W. DFT starts from a learned potential's guess (PET-MAD or PET-OMat) where that lies near the starting structure, and from the starting structure too where the guess goes far. A few collinear magnetic orders are tried wherever a moment survives, and the relaxation keeps the starting symmetry unless such an order, or an order of the orbitals, lowers it. All this is at 0 K, for perfectly ordered crystals, without zero-point energy, spin–orbit coupling or long-range dispersion forces. Each U acts on the metal's d orbitals, made orthogonal to its neighbours' orbitals. The values are those that Wang et al. use (2021, Sci. Rep. 11, 15496), but we refitted V's, Cr's and Fe's to measured enthalpies, since theirs act on other orbitals and are too strong on these. With a U the d electrons can settle in several states. So where a magnetic ion's electrons have a choice of orbitals, or a magnet has little or no gap, the DFT code searches for the lowest state within the cell. Where its orbitals have less symmetry than the crystal, the atoms are free to follow.", "caveats": ["The reference energies of O₂, F₂, Cl₂ and each metal with a U, and most values of U, were fitted to measured formation enthalpies, which may have included this crystal's."]}, "structure": {"cell": {"a": 8.16, "c": 7.5}, "sites": [["Fe", "4f", "1/3", "2/3", 0.0462], ["Se", "6h", 0.313, 0.0338, 0.25], ["O", "6h", 0.1237, 0.5243, 0.25], ["O", "12i", 0.1747, 0.7515, 0.57]], "relaxed_in": "PBE+U (U = 3.5 eV on Fe)", "starting_structure": "a measured one from the Crystallography Open Database", "before_relaxation": {"space_group": "P6_3/m", "cell": {"a": 7.872, "c": 7.326}, "sites": [["Fe", "4f", "1/3", "2/3", 0.0461], ["Se", "6h", 0.3037, 0.0338, 0.25], ["O", "6h", 0.1197, 0.5204, 0.25], ["O", "12i", 0.1794, 0.7627, 0.5707]]}}, "values": {"volume_Å3_per_atom": 15.44, "density_g_per_cm3": 3.78, "formation_energy_eV_per_atom": -1.299, "band_gap_eV": 2.17, "least_direct_gap_eV": 2.21, "magnetic_order": "antiferromagnetic", "net_spin_moment_μB_per_formula_unit": 0.0, "largest_atomic_spin_moment_μB": 3.85}, "measured": ["Measured at an unlisted temperature: a = 7.872 Å and c = 7.326 Å (Kovrugin et al., The Journal of Physical Chemistry C, 2016; COD 1542288). The relaxed volume is 10.0% larger. In the measured cell, the relaxed fractional coordinates put every atom within 0.08 Å of its measured place."], "notes_on_the_results": {"notes": ["Relaxed Fe₂(SeO₃)₃: space group P6_3/m, 28 atoms in the primitive cell, 15.44 Å³ per atom, 3.78 g/cm³", "Neighbours: Fe has 6 O (3 at 1.95 and 3 at 2.15 Å) [FeO₆ octahedron, uneven bonds, angles 75 to 102°]. Se has 3 O (2 at 1.71 and 1 at 1.76 Å) [SeO₃ trigonal pyramid]. O1 has 1 Se at 1.76 Å and 2 Fe at 2.15 Å. O2 has 1 Se at 1.71 Å and 1 Fe at 1.95 Å (Se–O–Fe 145°). The shortest Fe–Fe distance is 3.06 Å.", "Formation energy: −1.299 eV per atom, from Fe's fitted energy, trigonal Se (space group P3_121) and O₂'s fitted energy.", "Magnetism: antiferromagnetic, with no net moment. Spins are opposed in all of the Fe–Fe pairs at 3.06 Å. The spins form alternating (111) layers, 1.8 Å apart. The moments within atomic spheres, whose radii are about 0.4 of each atom's shortest bond and so grow with it, are Fe ±3.85, O2 ±0.08 μB.", "This is the lowest state found from 12 collinear starts. On the structure relaxed from parallel spins, rougher runs with fewer k-points give the states these energies in meV per Fe, by the share of Fe–Fe pairs that are opposed: this order (all at 3.04 Å, all at 4.44 Å and none at 4.76 Å), −40; all at 3.04 Å, all at 4.44 Å and 1/3 at 4.76 Å, −38; all at 3.04 Å, all at 4.44 Å and 2/3 at 4.76 Å, −35; none at 3.04 Å, all at 4.44 Å and half at 4.76 Å, −34; parallel, 0. With each relaxed and with the full k-points, this state lies 41 meV per Fe below parallel spins. The list leaves out further states, from −33 up.", "Occupations of the d shells' natural orbitals, out of 1 for each spin, with U = 3.5 eV on Fe: Fe, majority 1.00 × 3, 0.99 × 2 and minority 0.27 × 2, 0.11 × 2, 0.09.", "Band gap (PBE+U): 2.17 eV, indirect, from M to Γ. The least direct gap is 2.21 eV, at M."]}, "run_times": {"this_calculation": ["The learned potential PET-OMat, first guess at the structure, which DFT may not use (28 atoms): 10 s on 4 vCPUs (AMD EPYC).", "PBE+U single point, 9 runs (28 atoms, spin-polarised): from 32 s (3×3×3 k-mesh) to 58 s (4×4×4 k-mesh, light settings) on 4 vCPUs (Intel Xeon), summing to 7.0 min.", "PBE+U single point, 8 runs (spin-polarised): from 18 s (56 atoms, 24 k-points, light settings) to 62 s (56 atoms, 32 k-points, light settings) on 16 vCPUs, summing to 4.0 min.", "PBE+U relaxation, 2 runs (28 atoms, 3×3×3 k-mesh, spin-polarised): 16 s (7 steps) and 22 s (5 steps) on 16 vCPUs (Intel Xeon).", "PBE+U single point (28 atoms, 3×3×3 k-mesh, light settings): 31 s on 4 vCPUs (Intel Xeon).", "PBE+U single point with band energies, 3 runs (28 atoms, 5×5×5 k-mesh, spin-polarised): from 19 s (bands at 50 k-points) to 54 s (bands at 89 k-points) on 16 vCPUs, summing to 94 s.", "Together these used 2.1 vCPU-hours."]}}